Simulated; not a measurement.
{"property": "how strain changes a hop's barrier", "host": "rutile GeO2", "formula": "GeO2", "defect": "N on a site of O paired with a vacancy of O", "symbol": "N_O–v_O", "method": "Plane-wave PAW DFT, in a supercell of 144 sites with one k-point away from Γ, Gaussian smearing of 0.01 eV and no symmetry, at 0 K and without vibrations, dispersion or spin–orbit coupling. The starts are the lowest form and the highest saddle of the lowest path for long-range travel that a search with elastic bands had found in r²SCAN, without strain and with an older build. That path keeps the vacancy within 4.3 Å of the guest. r²SCAN relaxed the atoms to 0.005 eV/Å without strain, and to 0.01 at each strain of the series. The saddle, to twice those forces, came from a minimum-mode search that tested its curvature and order once but not its ends, and was mostly followed by relaxations across that mode and our own Newton steps along it. HSE06 and PBEsol each moved the atoms again, without strain. Each method has its own lattice and elastic constants, and its cutoff's middle is 570 eV in r²SCAN, 510 eV in HSE06 and 510 eV in PBEsol. Each relaxed cell was searched for lower electronic states. A strained one starts from the unstrained structure and magnetic order, so another form may come lower under strain. Dipoles come from the stress less the perfect supercell's, averaged over the defect's own symmetry. Charged formation energies have Kumagai and Oba's correction, with r²SCAN's static permittivity and its slope in the strain. Their dipoles take the band edge's own slope, in place of the program's estimated offset. A barrier is a plain difference of energies.", "known_error": "This kind missed its check against measurements. The main methods missed five measured migration volumes, all small, by 93% of their mean size on average. Only one was in a host with a gap, germanium, where r²SCAN has the right sign but over twice the size. No saddle's anisotropy was checked. A migration volume can depend on the supercell's size, mostly in oxides and Ge. In r²SCAN a larger supercell changed 13 of 77 migration volumes by over 10% and 0.5 Å³, with a median of 19% among those. Ten of them were among the 32 in oxides, and two among the five in Ge.", "definitions": "Strain and stress are positive in tension. The conventional cell's a lies along x and its b in the plane of x and y, and tensors are listed as xx, yy, zz, yz, xz and xy. The elastic dipole is minus the formation energy's slope in the strain, with the atoms' chemical potentials fixed. The relaxation volume is that energy's slope in the pressure, where 1 Å³ is 6.24 meV/GPa. It's the crystal's change of volume at a fixed number of sites. An atom's listed neighbours are only its nearest, and may leave out bonds that are over about a tenth longer. So these volumes and the series leave out the new site that a vacancy's atom may take elsewhere, which its formation volume and enthalpy would include. A charged defect's values depend on where its electrons go, and have the Fermi level tied to the valence band's top unless they name the conduction band. Where a strain splits either edge, dipoles and slopes take its mean. The barrier is the saddle's energy over the lowest form's, which needn't lie beside it, and leaves out the defect's formation. The migration dipole is the saddle's less the mean over the lowest form's orientations, and a positive migration volume means that pressure raises the barrier. Under biaxial strain the crystal is a film on the named plane with a free face, and under uniaxial stress a bar along the named direction with free sides, both by linear elasticity. Slopes are for the printed orientation under each equivalent plane or direction. The series takes at each sign the one that lowers the energy most, as if the defect could turn, and does so for the form and the saddle separately, so it gives the easiest copy of this hop, which needn't be enough for long-range travel. The barrier's slopes hold only while a strain splits the lowest form's orientations by less than kT.", "notes": ["Another saddle on the path lay within 0.15 eV of this one, and could become the highest under strain.", "This charge needn't be the stable one at a given Fermi level."], "host_crystal": {"space_group": "P4_2/mnm", "a_b_c_Å": {"r²SCAN": [4.412, 4.412, 2.87], "HSE06": [4.408, 4.408, 2.861], "PBEsol": [4.428, 4.428, 2.884]}, "volume_per_atom_Å3": {"r²SCAN": 9.31, "HSE06": 9.27, "PBEsol": 9.42}, "bulk_modulus_GPa": {"r²SCAN": 241, "HSE06": 244, "PBEsol": 220}, "elastic_constants_in_r²SCAN_GPa": {"C11": 324, "C12": 181, "C13": 177, "C33": 581, "C44": 157, "C66": 259}, "band_gap_eV": {"r²SCAN": 2.5, "HSE06": 3.85, "PBEsol": 1.58}, "gap_under_pressure_meV_per_GPa": {"r²SCAN": 51.4, "HSE06": 52.8, "PBEsol": 51.4}}, "lowest_form": {"charge": 1, "net_spin_μB": 0, "structure_in_r²SCAN": {"point_group_within_0.1_Å": "mm2", "in_words": "One N has 3 Ge at 1.79 to 1.93 Å, and lies on a site of O, which in the perfect crystal has 3 neighbours at a mean 1.89 Å. A site of O, which in the perfect crystal has 3 neighbours at a mean 1.89 Å, is empty, with 3 Ge at 2.10 to 2.17 Å from its middle.", "nearest_atoms_Å": ["N -0.81 -0.81 0.00", "Ge -0.18 -0.18 -1.56", "Ge -0.18 -0.18 1.56", "Ge -2.18 -2.18 0.00", "Ge 2.34 2.34 0.00"]}, "Bader_charges_and_volumes_in_r²SCAN": "N -1.58 e and 12.5 Å³; the perfect host's Ge +2.61 e and 5.9 Å³; the perfect host's O -1.31 e and 11.0 Å³", "elastic_dipole_eV": {"r²SCAN": [5.3, 5.3, 6.9, 0.0, 0.0, 4.8], "HSE06": [5.6, 5.6, 7.1, 0.0, 0.0, 5.4], "PBEsol": [4.8, 4.8, 6.5, 0.0, 0.0, 4.6]}, "relaxation_volume_Å3": {"r²SCAN": 3.7, "HSE06": 3.8, "PBEsol": 3.7}, "relaxation_volume_with_the_Fermi_level_at_the_conduction_band_Å3": {"r²SCAN": 11.9, "HSE06": 12.3, "PBEsol": 11.9}}, "saddle": {"charge": 1, "net_spin_μB": 0, "structure_in_r²SCAN": {"point_group_within_0.1_Å": "1", "in_words": "One N lies between the sites, with 2 Ge at 1.75 to 1.88 Å. A site of O, which in the perfect crystal has 3 neighbours at a mean 1.89 Å, is empty, with 3 Ge at 2.01 to 2.09 Å from its middle. A site of O, which in the perfect crystal has 3 neighbours at a mean 1.89 Å, is empty, with 1 Ge at 1.78 Å and 2 Ge at 1.99 to 2.03 Å from its middle.", "nearest_atoms_Å": ["N -0.17 0.13 -0.01", "Ge 1.34 -0.26 0.79", "Ge -0.92 1.68 -0.75", "Ge 1.26 -0.15 -2.18", "Ge -1.12 1.95 2.26", "Ge -1.19 -2.60 -0.69"]}, "Bader_charges_and_volumes_in_r²SCAN": "N -1.51 e and 14.3 Å³", "elastic_dipole_eV": {"r²SCAN": [8.4, 1.1, 11.7, -3.9, -0.9, 8.0], "HSE06": [8.7, 1.2, 11.7, -4.0, -1.0, 8.3], "PBEsol": [7.3, 0.8, 10.9, -3.5, -0.8, 7.4]}, "relaxation_volume_Å3": {"r²SCAN": 3.9, "HSE06": 3.9, "PBEsol": 3.7}, "relaxation_volume_with_the_Fermi_level_at_the_conduction_band_Å3": {"r²SCAN": 12.1, "HSE06": 12.4, "PBEsol": 11.9}}, "hop": {"largest_moves_between_its_ends": "N by (-0.4, 2.0, 1.3) Å", "barrier_eV": {"r²SCAN": 2.58, "HSE06": 2.68, "PBEsol": 2.38}, "migration_dipole_eV": {"r²SCAN": [3.1, -4.2, 4.8, -3.9, -0.9, 8.0], "HSE06": [3.1, -4.4, 4.6, -4.0, -1.0, 8.3], "PBEsol": [2.5, -4.0, 4.4, -3.5, -0.8, 7.4]}, "migration_volume_Å3": {"r²SCAN": 0.2, "HSE06": 0.1, "PBEsol": 0.0}, "slopes_of_the_barrier": {"meV_per_%_of_biaxial_strain": {"(0 0 1)": {"r²SCAN": 41, "HSE06": 41, "PBEsol": 42}}, "meV_per_%_of_strain_under_uniaxial_stress": {"[1 0 0]": {"r²SCAN": -43, "HSE06": -43, "PBEsol": -38}, "[0 1 0]": {"r²SCAN": 64, "HSE06": 66, "PBEsol": 59}}}, "classical_rates_with_an_assumed_prefactor_of_1e13_per_s": {"at_400_°C": {"log10_of_hops_per_s": {"r²SCAN": -6.3, "HSE06": -7.1, "PBEsol": -4.8}, "factor_at_1_GPa_of_pressure": {"r²SCAN": 0.98, "HSE06": 0.99, "PBEsol": 1.0}, "range_of_the_methods_in_decades": 2.3}}}, "agreement_of_the_methods": "Each of the defect's volumes and slopes has 3 methods. Of the 7 that aren't close to zero, they agree on every sign, and their range is a median 4% of the largest size.", "series_in_r²SCAN": {"hydrostatic_pressure": {"volume_change_%": [-1.5, 0.0, 1.5], "pressure_GPa": [3.79, 0.0, -3.44], "lowest_form": {"mean_distance_from_N_to_its_3_nearest_Ge_Å": [1.83, 1.838, 1.847], "mean_distance_from_an_empty_site_of_O_to_its_neighbours_Å": [2.104, 2.12, 2.137]}, "saddle": {"mean_distance_from_N_to_its_2_nearest_Ge_Å": [1.811, 1.815, 1.818], "mean_distance_from_an_empty_site_of_O_to_its_neighbours_Å": [1.974, 1.988, 2.001]}, "barrier_eV": [2.583, 2.583, 2.574]}, "biaxial_strain_on_(0 0 1)": {"strain_%": [-2.0, -1.0, 0.0, 1.0, 2.0], "stress_GPa": [-8.91, -4.21, 0.0, 3.72, 6.98], "volume_change_per_unit_strain": 1.39, "lowest_form": {"mean_distance_from_N_to_its_3_nearest_Ge_Å": [1.828, 1.833, 1.838, 1.843, 1.847], "mean_distance_from_an_empty_site_of_O_to_its_neighbours_Å": [2.091, 2.106, 2.12, 2.135, 2.149]}, "saddle": {"mean_distance_from_N_to_its_2_nearest_Ge_Å": [1.806, 1.812, 1.815, 1.816, 1.813], "mean_distance_from_an_empty_site_of_O_to_its_neighbours_Å": [1.965, 1.977, 1.988, 1.998, 2.006]}, "barrier_eV": [2.466, 2.534, 2.583, 2.613, 2.615]}, "uniaxial_stress_along_[1 0 0]_unless_another_is_named": {"strain_%": [-1.0, 0.0, 1.0], "stress_GPa": [-2.09, 0.0, 2.06], "volume_change_per_unit_strain": 0.37, "lowest_form": {"mean_distance_from_N_to_its_3_nearest_Ge_Å": [1.837, 1.838, 1.84], "mean_distance_from_an_empty_site_of_O_to_its_neighbours_Å": [2.117, 2.12, 2.124]}, "saddle": {"direction": ["[0 1 0]", null, "[1 0 0]"], "mean_distance_from_N_to_its_2_nearest_Ge_Å": [1.815, 1.815, 1.816], "mean_distance_from_an_empty_site_of_O_to_its_neighbours_Å": [1.983, 1.988, 1.989]}, "barrier_eV": [2.519, 2.583, 2.543]}}, "run_times": ["r²SCAN relaxation and search for lower states of the perfect supercell, in the DFT code (144 atoms): 155 s on 8 vCPUs (Intel Xeon).", "r²SCAN relaxation and search for lower states, in the DFT code (143 atoms): 181 s on 8 vCPUs (Intel Xeon).", "r²SCAN relaxations and searches for lower states under strain of the perfect supercell, in the DFT code, 4 runs (144 atoms): 183 to 333 s each on 8 vCPUs (AMD EPYC).", "r²SCAN relaxations and searches for lower states under strain, in the DFT code (143 atoms): 1,594 s on 8 vCPUs (AMD EPYC).", "r²SCAN saddle search and search for lower states, in the DFT code (143 atoms): 726 s on 8 vCPUs (AMD EPYC).", "r²SCAN saddle searches and searches for lower states under strain, in the DFT code (143 atoms): 901 s on 8 vCPUs (Intel Xeon).", "HSE06 relaxation and search for lower states of the perfect supercell, in the DFT code (144 atoms): 21 s on one H200.", "HSE06 relaxation and search for lower states, in the DFT code (143 atoms): 31 s on one H200.", "HSE06 saddle search and search for lower states, in the DFT code (143 atoms): 23 s on one H200.", "PBEsol relaxation and search for lower states of the perfect supercell, in the DFT code (144 atoms): 51 s on 8 vCPUs (AMD EPYC).", "PBEsol relaxation and search for lower states, in the DFT code (143 atoms): 66 s on 8 vCPUs (AMD EPYC).", "PBEsol saddle search and search for lower states, in the DFT code (143 atoms): 222 s on 8 vCPUs (Intel Xeon)."]}